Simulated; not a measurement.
{"formula": "FeV2O6", "space_group": "P1", "property": "effective masses", "method": {"name": "r²SCAN+U without spin–orbit coupling or phonons, as the bare bands' conductivity masses, averaged over each edge's carriers at 300 K", "program": "The DFT code and BoltzTraP2 26.3.1"}, "notes": ["A carrier's mass is the harmonic mean over directions.", "The distance to the next band is the least at one k-point, among the states within 0.1 eV of the edge.", "The moments are held in their order, which a real crystal may have lost at 300 K. Another order, even of nearly the same energy, can halve or double a heavy mass.", "These masses can depend strongly on the U, and with the same U two codes differed by a quarter in one of our tests. Real carriers in such a crystal may hop as small polarons, which are left out.", "The remaining notes are on the crystal's structure and ground state.", "In our tests on oxides, the gap in r²SCAN with a U missed measured ones by 0.5 eV on average, and was about as often too wide as too narrow.", "r²SCAN+U can choose the wrong magnetic order, or give one to a crystal that really has none."], "caution": "Some of these results are doubtful; see the notes after them.", "structure": {"cell": {"a": 5.169, "b": 5.34, "c": 5.507, "alpha": 62.82, "beta": 87.97, "gamma": 90.36}, "sites": [["Fe", "1a", 0, 0, 0], ["V", "1a", 0.0104, 0.2404, 0.3818], ["V", "1a", 0.5029, 0.9906, 0.5218], ["O", "1a", 0.0187, 0.5854, 0.2179], ["O", "1a", 0.2434, 0.1245, 0.6699], ["O", "1a", 0.2585, 0.097, 0.2447], ["O", "1a", 0.4942, 0.6599, 0.6809], ["O", "1a", 0.7649, 0.1124, 0.6706], ["O", "1a", 0.7633, 0.1074, 0.2348]], "relaxed_in": "r²SCAN+U (U = 2.5 eV on Fe and 1 eV on V)", "starting_structure": "a calculated one from the Alexandria database"}, "values": {"electron_mass_mₑ": 4.9, "electron_masses_by_direction_mₑ": {"at 14° from the normal to the bc plane": 2.8, "at 11° from c": 5.3, "at 8° from the normal to the ac plane": 17}, "electron_density_of_states_mass_mₑ": 5.3, "effective_density_of_conduction_states_at_300_K_per_cm3": 3e+20, "distance_to_the_next_conduction_band_of_its_spin_eV": 0.14, "hole_mass_mₑ": 6.1, "hole_masses_by_direction_mₑ": {"at 13° from c": 4.2, "at 11° from the normal to the bc plane": 6.4, "at 9° from the normal to the ac plane": 10}, "hole_density_of_states_mass_mₑ": 4.8, "effective_density_of_valence_states_at_300_K_per_cm3": 2.6e+20, "distance_to_the_next_valence_band_of_its_spin_eV": 1.27}, "ground_state": {"method": "r²SCAN+U", "program": "dft", "energy_above_hull_meV_per_atom": 106, "magnetic_order": "antiferromagnetic"}, "notes_on_the_results": {"notes": ["The gap of these bands, 0.74 eV, is well under HSE06's, 1.32, but HSE06 can overstate the gaps of such compounds, so either may be the nearer.", "The magnetic cell is twice as large as the crystal's primitive cell. That folds the bands, so the next band can be the same one, brought from another wavevector.", "The remaining notes are on the crystal's structure and ground state.", "Started from a learned potential's guess instead, DFT relaxes the crystal into another form, with space group Amm2 and 14.69 Å³ per atom, which is 32 meV per atom lower.", "Another structure of this formula, one from the Materials Project in space group C2/c, lies 91 meV per atom below the crystal."], "on_the_method": {"known_error": "We have no test on magnets or on bands as narrow as its electrons' and holes', whose masses depend strongly on the functional and the U, and whose real carriers often hop as small polarons."}}, "run_times": {"this_property": ["r²SCAN+U single point with band energies, 4 runs (18 atoms, 168 k-points, spin-polarised): from 1.8 min (bands at 122 k-points) to 3.2 min (bands at 303 k-points) on 16 vCPUs (Intel Xeon), summing to 11 min.", "BoltzTraP2, band interpolation and Boltzmann transport (18 atoms, 10 bands, 385 irreducible k-points): 6 s on 4 vCPUs (AMD EPYC).", "Together these used 2.9 vCPU-hours."]}}